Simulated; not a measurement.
{"formula": "Tb4FeGa12", "space_group": "Im-3m", "property": "plasma frequency and Fermi velocity", "method": {"name": "r²SCAN", "program": "Our DFT code and BoltzTraP2 26.3.1", "known_error": "In our tests on 28 metals, its plasma frequencies missed the measured ones by 13% in the median and were mostly too high, most of all in the magnets Fe and FeSn, at 1.7 and 2.6 times the measured."}, "notes": ["BoltzTraP2 interpolated the bands from 1140 irreducible k-points. The sums over the Fermi surface are at 300 K, without spin–orbit coupling. The plasma frequency is Drude's, unscreened. All electrons are taken to have one mean free path λ, which isn't calculated. Correlations that make electrons heavier are left out.", "These are the figures of the magnetic order that is given, and can change much with that order.", "The remaining notes are on the crystal's structure and ground state.", "Tb is calculated as trivalent, with its 4f electrons held in the core, so their moment and levels are left out. Its PAW file is pslibrary's, regenerated with an added f projector that was set by agreement with VASP.", "r²SCAN puts the magnetic metals Cr, Fe and Co too low in energy beside many of their compounds, so one that has been made can seem unstable, most of all where that element is among its competing phases.", "r²SCAN can give a metal moments that are too large, or that the real one lacks, and can choose the wrong order."], "structure": {"cell": {"a": 8.552}, "sites": [["Tb", "8c", 0.25, 0.25, 0.25], ["Fe", "2a", 0, 0, 0], ["Ga", "12d", 0.25, 0, 0.5], ["Ga", "12e", 0.2897, 0, 0]], "relaxed_in": "r²SCAN", "starting_structure": "a measured one from the Crystallography Open Database"}, "values": {"plasma_frequency_eV": 4.03, "rms_fermi_velocity_1e5_m_per_s": 6.46, "resistivity_times_mean_free_path_1e-16_ohm_m2": 21.0, "spin_polarisation_of_current_percent": -24}, "ground_state": {"method": "r²SCAN", "program": "our DFT code", "energy_above_hull_meV_per_atom": 9, "magnetic_order_without_4f_moments": "ferromagnetic"}, "notes_on_the_results": {"notes": ["The mean plasma frequency is 2.49 eV for the majority spin and 3.16 eV for the minority spin, which add in squares. In these sums the two spins have 0.10 and 0.17 states per eV and atom, with root-mean-square velocities of 6.62 and 6.36 × 10⁵ m/s. With one relaxation time, the current's spin polarisation is 24%, in favour of the minority spin."]}, "run_times": {"this_property": ["Our DFT code, r²SCAN single point with band energies, 12 runs (17 atoms, 256 k-points, spin-polarised): from 17 s (bands at 20 k-points) to 96 s (bands at 570 k-points) on 16 vCPUs, summing to 13 min.", "BoltzTraP2, band interpolation and Boltzmann transport, 6 runs (17 atoms): from 8 s (12 bands, 20 irreducible k-points) to 30 s (13 bands, 1,140 irreducible k-points) on 4 vCPUs (AMD EPYC), summing to 94 s.", "Together these used 3.5 vCPU-hours."]}}